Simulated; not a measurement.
{"reaction": "Fe(CO)4(SMe2) → Fe(CO)3(SMe2) + CO", "what": "Loss of CO from tetracarbonyl(dimethyl sulfide)iron as a neutral molecule, in the gas", "ligands": {"CO": "carbonyl", "SMe2": "dimethyl sulfide"}, "about": "Each species is calculated as one uncharged molecule in vacuum, in its lowest form found, whatever its form in a real solid, liquid or vapour. Molecules are chosen to fill series, and some have never been made.", "series": ["Loss of CO from Fe(CO)4Z (Z neutral) as a neutral molecule, in the gas"], "method": {"program": "The DFT code, in Gaussian basis sets, with all electrons and scalar relativity (X2C).", "structures": "Shapes, conformers and spins were searched with the learned potential OrbMol-v2. The lowest few of each spin were then relaxed in PBE0-D3(BJ), which also gave the harmonic vibrations. That used x2c-TZVPPall on C and H, and the energies' basis on other atoms.", "energies": "Single points on those structures, each with a search for lower electronic states, in x2c-TZVPPall (quadruple zeta from K on) with added diffuse functions, and with no counterpoise correction. Open shells are unrestricted, and so is a singlet where that lowers it. Each species has the spin that is lowest in ωB97M-V, which is the main method. ωB97M(2) is a double hybrid. Its second-order term can fail badly for a partly filled d shell, above all in the first row.", "CCSD(T)": "On restricted Hartree–Fock orbitals, in x2c-TZVPPall, plus MP2's change on going to x2c-QZVPPall with added diffuse functions. Hf to Hg instead have cc-pwCVTZ-PP and cc-pwCVQZ-PP, with core potentials. The valence is correlated, with any shells just under it, and the rest is frozen. It isn't extrapolated to a complete basis.", "thermal_terms": "An ideal gas at 1 bar, of rigid rotors with PBE0-D3(BJ)'s unscaled harmonic vibrations. The entropy of modes under about 100 cm⁻¹ is damped by Grimme's formula. Only one conformer counts, so entropies and free energies of floppy molecules are rough. All the methods share these terms, and the spin–orbit shift.", "charges_and_bond_orders": "Intrinsic charges and spin populations come from the DFT code's own form of intrinsic atomic orbitals, and bond orders are Wiberg–Mayer indices in similar orbitals.", "spin_orbit_coupling": "Only degenerate radicals' first-order lowering is counted, from their PBE0 orbitals, or for a free atom from the DFT code's built-in PBE atom."}, "check_against_measurements": "On 25 measured binding enthalpies of neutral ligands (mostly CO on transition metals, and amines and ethers on group 13), ωB97M-V is off by a mean of 13 kJ/mol (12%), and misses the marks that were set beforehand. Its changes between like molecules are 52% off, and 23 of the 27 clear ones have the right sign. The other methods' mean errors are PBE0-D3(BJ) 14% (a miss), r²SCAN-D4 17% (a miss), ωB97M(2) 27% (a miss), CCSD(T) 9.9% on 18. CCSD(T)'s leaves out 2 cases with a free Cu atom or opposed spins, withheld by a rule made after this check showed that such values can be far off.", "check_of_the_search": "Of 139 random reactions that were searched again, with 2.5 times the effort and other random starts, 0 of 263 species and 2 of 32 saddles came out over 4 kJ/mol lower. The largest fall in a barrier was 41 kJ/mol (13%). The reaction enthalpies moved by a mean of 0.1 kJ/mol (0.04%). That leaves out 1 whose repeat hadn't ended.", "doubts": ["Some of these results are doubtful; see the notes after them."], "products_less_reactants": {"enthalpy_at_298_K_kJ_per_mol": {"ωB97M-V": 113.2, "PBE0-D3(BJ)": 135.5, "r²SCAN-D4": 167.6, "ωB97M(2)": 246.3, "CCSD(T)": 155.8}, "agreement": "The 5 values agree on its sign. They span 133 kJ/mol, or 118% of ωB97M-V's.", "its_parts_kJ_per_mol": {"ωB97M-V electronic energy": 123.4, "spin–orbit shift": 0.0, "PBE0-D3(BJ) zero-point energy": -16.4, "heating to 298 K": 6.2}, "PBE0-D3(BJ)_entropy_at_298_K_J_per_mol_K": 198, "ωB97M-V_Gibbs_energy_at_1_bar_kJ_per_mol": {"298 K": 54, "500 K": 15, "700 K": -24}, "D3(BJ)_dispersion's_part_of_PBE0's_value_kJ_per_mol": 15.6}, "the_broken_bond_in_PBE0-D3(BJ)": {"ligand": "CO", "distances_Å": {"Fe–C": 1.78}, "bond_order": 0.8, "relaxed_force_constant_N_per_m": 292, "ligand's_intrinsic_charge_e": -0.22, "ligand's_Bader_charge_e": -0.24, "electronic_energy_to_part_the_unrelaxed_fragments_kJ_per_mol": 231, "their_relaxation_afterwards_kJ_per_mol": {"the rest": -83, "the ligand": -2}}, "ceilings_on_the_rate": {"method": "A rough ceiling, as no path was searched: the equilibrium constant, times the rate at which the two products would rejoin if every collision of hard spheres 5 Å across did so, and at most kT/h. A barrier to rejoining, a change of spin or the need to line up makes the real rate lower, perhaps by powers of ten. It's the forward rate alone, in the high-pressure limit, so a small molecule at a reactor's pressure can be far slower, and a surface far faster. The rates aren't checked against measurements, and an error of 10 kJ/mol changes one 8-fold at 300 °C. The methods share their entropies, whose error can be tenfold too, and isn't in the spread.", "200 °C": {"log10_of_the_rate_per_s": {"ωB97M-V": 7.7, "PBE0-D3(BJ)": 5.2, "r²SCAN-D4": 1.7, "ωB97M(2)": -7.0, "CCSD(T)": 3.0}, "spread_across_methods_in_powers_of_ten": 14.7, "in_ωB97M-V": {"set_by": "the products' parting", "ΔH_kJ_per_mol": 113, "log10_of_the_prefactor_of_exp(−ΔH/RT)_per_s": 20.2}}, "300 °C": {"log10_of_the_rate_per_s": {"ωB97M-V": 9.8, "PBE0-D3(BJ)": 7.8, "r²SCAN-D4": 4.9, "ωB97M(2)": -2.3, "CCSD(T)": 5.9}, "spread_across_methods_in_powers_of_ten": 12.1, "in_ωB97M-V": {"set_by": "the products' parting", "ΔH_kJ_per_mol": 113, "log10_of_the_prefactor_of_exp(−ΔH/RT)_per_s": 20.1}}, "400 °C": {"log10_of_the_rate_per_s": {"ωB97M-V": 11.3, "PBE0-D3(BJ)": 9.6, "r²SCAN-D4": 7.1, "ωB97M(2)": 1.0, "CCSD(T)": 8.0}, "spread_across_methods_in_powers_of_ten": 10.3, "in_ωB97M-V": {"set_by": "the products' parting", "ΔH_kJ_per_mol": 112, "log10_of_the_prefactor_of_exp(−ΔH/RT)_per_s": 20.0}}}, "species": [{"species": "Fe(CO)4(SMe2)", "name": "tetracarbonyl(dimethyl sulfide)iron", "formula": "C6H6FeO4S", "spin": "singlet", "spins_tried": ["singlet", "triplet"], "starts_relaxed": {"by the learned potential": 29, "by DFT, until clearly higher": 4}, "in_PBE0-D3(BJ)": {"bonds_to_the_centre": [{"ligand": "CO", "count": 3, "distances_Å": {"Fe–C": 1.774}, "bond_order": 0.83, "relaxed_force_constant_N_per_m": 297, "ligand's_intrinsic_charge_e": -0.24}, {"ligand": "CO", "count": 1, "distances_Å": {"Fe–C": 1.76}, "bond_order": 0.88, "relaxed_force_constant_N_per_m": 330, "ligand's_intrinsic_charge_e": -0.09}, {"ligand": "SMe2", "count": 1, "distances_Å": {"Fe–S": 2.276}, "bond_order": 0.39, "relaxed_force_constant_N_per_m": 129, "ligand's_intrinsic_charge_e": 0.31}], "angles_degrees": {"C–Fe–C": [91, 119, 121], "C–Fe–S": [89, 90, 179]}, "centre's_charge_e": {"intrinsic": 0.47, "Bader": 0.7}, "dipole_moment_D": 4.9, "highest_filled_level_eV": -6.46, "orbital_gap_eV": 5.31, "zero_point_energy_kJ_per_mol": 296.2, "entropy_at_298_K_J_per_mol_K": 502, "strongest_harmonic_infrared_bands_[cm⁻¹,km/mol]": [[663, 314], [2049, 1266], [2062, 1291], [2090, 490], [2155, 432]], "atoms_Å": "Fe 0.000 0.000 0.000; C -1.115 1.359 0.238; O -1.839 2.229 0.422; C 0.219 0.438 -1.690; O 0.359 0.725 -2.785; C -0.613 -1.604 -0.466; O -1.018 -2.630 -0.773; C 1.743 0.190 0.303; O 2.863 0.325 0.494; C -2.008 -0.780 2.521; S -0.255 -0.599 2.181; C 0.098 0.830 3.208; H -2.142 -1.009 3.578; H -2.366 -1.612 1.918; H -2.549 0.126 2.252; H -0.518 1.678 2.915; H 1.148 1.075 3.065; H -0.077 0.569 4.252"}}, {"species": "Fe(CO)3(SMe2)", "name": "tricarbonyl(dimethyl sulfide)iron", "formula": "C5H6FeO3S", "spin": "triplet", "⟨S²⟩_in_ωB97M-V": 2.06, "spins_tried": ["singlet", "triplet"], "electronic_energies_of_other_low_spins_over_this_one_kJ_per_mol": {"singlet": {"ωB97M-V": 39.0, "PBE0-D3(BJ)": 33.3, "r²SCAN-D4": 12.0, "ωB97M(2)": -68.4}}, "starts_relaxed": {"by the learned potential": 50, "by DFT, until clearly higher": 7}, "in_PBE0-D3(BJ)": {"bonds_to_the_centre": [{"ligand": "CO", "count": 3, "distances_Å": {"Fe–C": 1.812}, "bond_order": 0.86, "relaxed_force_constant_N_per_m": 240, "ligand's_intrinsic_charge_e": -0.25}, {"ligand": "SMe2", "count": 1, "distances_Å": {"Fe–S": 2.306}, "bond_order": 0.3, "relaxed_force_constant_N_per_m": 95, "ligand's_intrinsic_charge_e": 0.17}], "angles_degrees": {"C–Fe–C": [98, 99], "C–Fe–S": [117, 119, 121]}, "centre's_charge_e": {"intrinsic": 0.57, "Bader": 0.73}, "centre's_intrinsic_spin_population": 1.93, "dipole_moment_D": 6.32, "highest_filled_level_eV": -5.83, "orbital_gap_eV": 3.82, "zero_point_energy_kJ_per_mol": 266.4, "entropy_at_298_K_J_per_mol_K": 502, "strongest_harmonic_infrared_bands_[cm⁻¹,km/mol]": [[482, 60], [1463, 33], [2045, 2656], [2128, 454], [3062, 25]], "atoms_Å": "Fe 0.000 0.000 0.000; C -0.242 -0.210 -1.784; O -0.373 -0.323 -2.915; C -0.089 1.809 0.079; O -0.127 2.952 0.100; C 1.803 -0.174 0.050; O 2.943 -0.267 0.053; C -0.927 -2.973 1.053; S -1.203 -1.255 1.515; C -2.933 -1.075 1.051; H 0.121 -3.191 1.249; H -1.555 -3.619 1.667; H -1.137 -3.126 -0.004; H -3.209 -0.041 1.245; H -3.544 -1.736 1.666; H -3.073 -1.296 -0.006"}}, {"species": "CO", "name": "carbon monoxide", "formula": "CO", "smiles": "[C-]#[O+]", "spin": "singlet"}], "notes_on_the_results": {"doubts": ["ωB97M-V's reaction energy is 43 kJ/mol below CCSD(T)'s 166 (both electronic), so the main value is unsure.", "The reaction energy by ωB97M(2) lies 79 kJ/mol outside the range of ωB97M-V, PBE0-D3(BJ) and r²SCAN-D4. Either side may be wrong, as where one determinant describes a species badly.", "The methods disagree on the spin of Fe(CO)3(SMe2): the singlet is lower in ωB97M(2). Every value is for the triplet.", "CCSD(T) is unsure for Fe(CO)3(SMe2), whose T1 diagnostic is 0.040."]}, "run_times": ["search over shapes, conformers and spins, with the learned potential OrbMol-v2, 3 runs (2 to 18 atoms): 11 to 254 s each on 4 vCPUs (AMD EPYC, Intel Xeon).", "PBE0-D3(BJ) relaxations and vibrations, in the DFT code, 2 runs (16 to 18 atoms): 1,418 to 3,122 s each on 8 vCPUs (AMD EPYC).", "single points in four functionals, with PBE0's charges and bond orders, in the DFT code, 3 runs (16 to 18 atoms): 253 to 796 s each on 8 vCPUs (AMD EPYC).", "PBE0-D3(BJ) relaxations and vibrations, in the DFT code (2 atoms): 6 s on 4 vCPUs (AMD EPYC).", "single points in four functionals, with PBE0's charges and bond orders, in the DFT code (2 atoms): 9 s on 4 vCPUs (AMD EPYC).", "CCSD(T) in a triple-zeta basis, and MP2 in a quadruple-zeta one, in the DFT code, 2 runs (16 to 18 atoms): 38 to 121 s each on one H200.", "CCSD(T) in a triple-zeta basis, and MP2 in a quadruple-zeta one, in the DFT code (2 atoms): 3 s on 4 vCPUs (AMD EPYC).", "PBE0-D3(BJ) single points of the two unrelaxed fragments, in the DFT code (16 atoms): 26 s on 8 vCPUs (AMD EPYC)."]}